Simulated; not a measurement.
{"formula": "ZnFe2(AsO4)2(OH)2", "space_group": "P2_1/c", "property": "magnetic ground state among collinear orders", "method": {"name": "r²SCAN+U (U = 2.5 eV on Fe)", "program": "dft", "known_error": "On oxides and halides with a U in our tests, it told rightly whether a magnet has a net moment or is an antiferromagnet in 158 of 184, missed measured ordered moments by 0.3 μB on average, and gave an order to 10 of 11 that really have none. Its competing phases and elements may have used one too. Put on one zero, their energies agreed within 0.13 meV per atom in nine of ten, but about one magnetic run in fifty ended in another state."}, "notes": ["The moments are spins alone, and a site's is that within a sphere whose radius is about 0.4 of its atom's shortest bond.", "A label such as O1 counts that element's sites, in the structure's order.", "In our tests on oxides, the gap in r²SCAN with a U missed measured ones by 0.5 eV on average, and was about as often too wide as too narrow."], "caution": "Some of these results are doubtful; see the notes after them.", "values": {"magnetic_order": "antiferromagnetic", "kind_of_order_is_decided_in_this_method": true, "net_moment_μB_per_formula_unit": 0.0, "site_moments_μB": {"Fe": [3.96, -3.96], "O1": [0.04, -0.04], "O2": [0.11, -0.11], "O3": [0.1, -0.1], "O4": [0.05, -0.05]}, "list_of_orders": [{"order": "the ground state's order (spins opposed in all of the Fe–Fe pairs at 3.85 Å, none at 5.15 Å and none at 5.20 Å)", "energy_meV_per_magnetic_atom": -42}, {"order": "spins opposed in all of the Fe–Fe pairs at 3.85 Å, all at 5.15 Å and all at 5.20 Å", "energy_meV_per_magnetic_atom": -42}, {"order": "spins opposed in all of the Fe–Fe pairs at 3.85 Å, all at 5.15 Å and none at 5.20 Å", "energy_meV_per_magnetic_atom": -35}, {"order": "spins opposed in all of the Fe–Fe pairs at 3.85 Å, none at 5.15 Å and all at 5.20 Å", "energy_meV_per_magnetic_atom": -32}, {"order": "parallel spins", "energy_meV_per_magnetic_atom": 0}]}, "structure": {"cell": {"a": 6.67, "b": 7.648, "c": 9.798, "beta": 131.22}, "sites": [["Zn", "2a", 0, 0, 0], ["Fe", "4e", 0.4664, 0.1351, 0.738], ["H", "4e", 0.3834, 0.1227, 0.0417], ["As", "4e", 0.1064, 0.6244, 0.8652], ["O", "4e", 0.2062, 0.6158, 0.7453], ["O", "4e", 0.2123, 0.0561, 0.4925], ["O", "4e", 0.2293, 0.1346, 0.7893], ["O", "4e", 0.2236, 0.6911, 0.4917], ["O", "4e", 0.3868, 0.1167, 0.1431]], "relaxed_in": "r²SCAN+U (U = 2.5 eV on Fe)", "starting_structure": "a measured one from the Crystallography Open Database"}, "ground_state": {"method": "r²SCAN+U", "program": "dft", "energy_above_hull_meV_per_atom": 0}, "notes_on_the_results": {"notes": ["By their coarse meshes of k-points, the list's energies can be several meV off.", "Spins are opposed in all of the Fe–Fe pairs at 3.84 Å and in none at 5.15 Å. The spins form (120) layers 1.4 to 1.6 Å apart, two up and two down.", "This is the lowest state found from 14 collinear starts. The list's distances and energies, per Fe, are from rougher runs with fewer k-points, on the structure relaxed from parallel spins. With the two compared states relaxed and with the full k-points, this state lies 44 meV per Fe below parallel spins. The list leaves out further states, from −28 up."]}}